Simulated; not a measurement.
{"formula": "HfNi6Sn", "space_group": "P4/mmm", "property": "electric field gradients and quadrupole couplings", "method": {"name": "r²SCAN", "program": "our DFT code", "known_error": "In our tests on 74 crystals, 83 quadrupole couplings of various elements lay typically 10% from the measured ones, and within 25% four times in five, though small ones can be far off."}, "notes": ["The gradients are for atoms at rest. Vzz is the tensor's principal value of largest size. A coupling is the size of eQVzz/h, for the isotope's tabulated quadrupole moment Q (Stone, IAEA, INDC(NDS)-0833, 2021). A site's number counts its element's sites in the structure's order.", "Spin–orbit coupling is left out, which can move the gradients at and beside Hf and Sn. In our tests it moved some heavy elements' by next to nothing, and Bi's in Bi₂Se₃ by over half."], "caution": "Some of these results are doubtful; see the notes after them.", "structure": {"cell": {"a": 3.698, "c": 7.349}, "sites": [["Hf", "1a", 0, 0, 0], ["Ni", "1c", 0.5, 0.5, 0], ["Ni", "1d", 0.5, 0.5, 0.5], ["Ni", "4i", 0, 0.5, 0.2498], ["Sn", "1b", 0, 0, 0.5]], "relaxed_in": "r²SCAN", "starting_structure": "a guess, made by putting other elements into another crystal's structure, and relaxing or resizing it with learned potentials"}, "values": {"sites": {"Hf": {"Vzz_1e21_V_per_m2": 4.67, "asymmetry": 0.0, "Vzz_axis": "along c", "isotope": "177Hf", "quadrupole_coupling_size_MHz": 381, "highest_NQR_line_MHz": 81.6}, "Ni1": {"Vzz_1e21_V_per_m2": -4.42, "asymmetry": 0.0, "isotope": "61Ni", "quadrupole_coupling_size_MHz": 17.3, "highest_NQR_line_MHz": 8.66}, "Ni2": {"Vzz_1e21_V_per_m2": -3.57, "asymmetry": 0.0, "isotope": "61Ni", "quadrupole_coupling_size_MHz": 14.0, "highest_NQR_line_MHz": 7.0}, "Ni3": {"Vzz_1e21_V_per_m2": -3.9, "asymmetry": 0.15, "isotope": "61Ni", "quadrupole_coupling_size_MHz": 15.3, "highest_NQR_line_MHz": 7.66}, "Sn": {"Vzz_1e21_V_per_m2": 0.72, "asymmetry": 0.0}}}, "ground_state": {"method": "r²SCAN", "program": "our DFT code", "energy_above_hull_meV_per_atom": 8, "magnetic_order": "none"}, "notes_on_the_results": {"notes": ["The gradient at Ni1, Ni2 and Ni3 is less sure than the known error says. In our repeats of gradients over 0.3 × 10²¹ V/m² that passed our other checks, our DFT code's and VASP's sizes differed by over a quarter at 17 of 48 sites of Ni and 12 of 44 of Ir, against 4% of all others.", "At Ni1, Ni2, Ni3 and Sn, a coarser mesh of k-points may change the gradient by up to a quarter, or by 0.04 × 10²¹ V/m² where it is small."]}, "run_times": {"this_property": ["Our DFT code, r²SCAN single point with electric field gradients (8 atoms, 3,872 k-points): 23 s on 16 vCPUs (AMD EPYC).", "Our DFT code, r²SCAN single point with electric field gradients (8 atoms, 1,728 k-points): 37 s on 4 vCPUs (AMD EPYC).", "Together these used 8.6 vCPU-minutes."]}}